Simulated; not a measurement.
{"material": "amorphous Si₃₀Ge₂₉Se₂₂S₁₉", "family": "selector and phase-change alloys", "design": {"base": "Si", "second": "S", "second_percent": 19, "third": "Se", "third_percent": 22, "fourth": "Ge", "fourth_percent": 29}, "nominal_atomic_percent": {"Ge": 29.0, "S": 19.0, "Se": 22.0, "Si": 30.0}, "method": "One cell of this glass, which learned potentials quenched from the melt and DFT then relaxed. One cell's values scatter about the glass's. The melts were cooled under a load, which was chosen to bring six trial glasses near their measured densities. So fast a quench leaves more disorder than a real glass has, and the composition may really crystallise or unmix. The cells were relaxed in r²SCAN+rVV10 at one k-point, without spin, first by VASP and then more tightly by our DFT code, which moved this cell's atoms by up to 0.35 Å. The density, the neighbours, the spectrum and HSE06's levels are our DFT code's, of the cells as it left them. The moduli, the formation energy and any dielectric constant are VASP's, of the cells as VASP had left them. A cell counts as relaxed if no force is over 0.15 eV/Å. A learned potential proposes how the ions follow a strain or a field, and directions in which it slides are pinned. That can leave one cell's modulus a fifth too high. The moduli are Voigt's averages, an upper bound. Neighbours are counted within 0.4 Å of the sum of their covalent radii but not across four-membered rings, and their means are over the atoms. The mean bond length averages each kind of bond's median. The formation energy is from the elements' crystals and molecules, whose runs had their own cutoff and k-meshes, with no correction. The electrons' responses are plain r²SCAN's. The spectrum is our DFT code's, of independent electrons on a 2×2×2 mesh, with the empty bands raised by HSE06's shift. Tauc's line is fitted where α is 100,000 to 400,000 per cm. The index is at 1550 nm, from that spectrum alone. The index leaves out the defects' absorption, below the Tauc gap or under 0.25 eV in r²SCAN. From that cut up to the foot of the range of Tauc's fit, or to 0.2 eV above the cut if that is higher, ε₂ is capped by a curve of Tauc's form, (1 − cut/E)², which is scaled to meet the spectrum there, so that ε₂ falls to zero with no step. That shape is a choice. The cut, and the share of ε₂ that the cap keeps, are the whole glass's. A nearly gapless cell's index can be a fifth from the others'. In plain r²SCAN this cell's gap is 0.70 eV at Γ, but 0.57 eV on the spectrum's mesh, so a gap at Γ overstates its band gap.", "check_against_measurements": {"summary": "Against measurements on chalcogenide films and glasses, this method's mean error, and its root-mean-square error in a change, were: density 3% low and 4% (32 cases, and 1 with no value); Young's modulus 14% low and 20% (32 cases); index 7% high and 11% (18 cases); dielectric constant κ 4% high and 24% (8 cases, and 2 with no value); Tauc gap 22% low and 29% (27 cases). Over amorphous materials of all sorts, they were 1% high and 2% for 50 bond lengths, and 1% high and 13% for 53 coordination numbers. Between like materials the Tauc gap did no better than predicting no change. There were too few cases to judge dielectric constant κ. No formation energy or thermal conductivity was compared. The check didn't have the cap on the spectrum, or our DFT code's relaxation, spectra and levels, so the errors with those are untested.", "properties": {"density": {"bar": "met", "least_change_taken_as_resolved": "10%"}, "Young's modulus": {"bar": "missed, with an error in a change of 20%, against a bar of 13% and 44% for predicting no change", "least_change_taken_as_resolved": "22%"}, "refractive index": {"bar": "missed, with an error in a change of 11%, against a bar of 3.5% and 22% for predicting no change", "least_change_taken_as_resolved": "13%"}, "mean bond length": {"bar": "missed, with an error in a change of 2.7% among films, against a bar of 2% and 22% for predicting no change", "least_change_taken_as_resolved": "4%"}, "mean coordination number": {"bar": "missed, with an error in a change of 13% (15% among films), against a bar of 10% and 69% for predicting no change", "least_change_taken_as_resolved": "17%"}}, "failed": {"Tauc gap, between like materials": "an error in a change of 29%, against a bar of 9% and 24% for predicting no change"}}, "atoms_in_the_cell": {"Ge": 29, "S": 19, "Se": 22, "Si": 30}, "density_g_per_cm3": 3.494, "youngs_modulus_gpa": null, "mean_coordination": 3.18, "mean_bond_length_angstrom": 2.353, "formation_energy_ev_per_atom": -0.169, "static_dielectric_constant": 12.121, "refractive_index": 3.011, "tauc_gap_ev": 0.968, "bulk_modulus_gpa": null, "shear_modulus_gpa": null, "electronic_dielectric_constant": 8.998, "hse06_gap_between_levels_at_gamma_ev": 0.975, "failures": [], "structure_from_the_learned_potential": {"cubic_cell_side_angstrom": 13.541, "positions_angstrom": {"Ge": [[6.639, 3.857, 3.882], [8.934, 10.939, 9.41], [5.58, 12.999, 2.897], [9.593, 9.587, 7.411], [0.444, 13.481, 5.093], [8.021, 11.065, 6.069], [13.515, 1.452, 7.016], [13.305, 12.433, 13.519], [3.929, 9.421, 7.638], [11.865, 12.336, 5.26], [4.254, 7.247, 6.632], [13.469, 0.582, 9.413], [9.112, 12.633, 0.214], [10.045, 7.282, 8.258], [11.482, 8.598, 10.031], [7.787, 11.878, 2.226], [5.802, 2.024, 6.602], [11.06, 11.078, 10.517], [3.006, 12.322, 11.675], [1.186, 8.748, 11.599], [8.683, 4.378, 5.366], [11.128, 11.422, 12.945], [12.877, 0.782, 11.906], [3.396, 1.279, 11.528], [6.753, 1.206, 4.337], [10.749, 5.937, 6.192], [3.695, 3.301, 6.245], [8.398, 12.897, 4.372], [2.326, 1.106, 9.313]], "S": [[12.111, 4.968, 1.403], [9.62, 8.781, 4.001], [10.383, 2.374, 4.851], [5.78, 10.454, 0.101], [12.756, 8.957, 5.079], [3.593, 0.243, 5.829], [1.335, 1.807, 12.73], [13.256, 4.409, 4.772], [11.411, 4.222, 7.629], [11.463, 11.65, 3.134], [7.645, 3.559, 7.337], [12.427, 8.653, 1.783], [4.98, 5.072, 9.241], [9.731, 5.506, 12.646], [7.699, 13.042, 12.021], [2.779, 4.955, 11.777], [2.702, 10.891, 1.538], [4.441, 3.803, 1.027], [7.891, 9.635, 10.949]], "Se": [[9.332, 0.515, 7.819], [8.197, 6.114, 9.812], [6.672, 6.931, 6.52], [8.896, 8.439, 0.531], [4.482, 9.267, 9.887], [12.976, 4.599, 11.291], [0.277, 8.338, 9.154], [3.357, 7.728, 4.513], [5.675, 1.561, 9.03], [12.221, 7.819, 12.253], [3.222, 3.708, 3.963], [9.876, 2.495, 10.545], [0.378, 1.171, 3.001], [1.982, 6.539, 1.389], [5.488, 6.752, 13.27], [1.437, 4.944, 8.321], [9.782, 1.299, 0.839], [7.912, 4.542, 1.892], [6.437, 8.188, 3.024], [5.572, 10.514, 6.055], [6.734, 3.395, 12.03], [4.686, 0.37, 0.918]], "Si": [[3.564, 5.224, 7.608], [10.078, 0.34, 5.658], [1.124, 3.937, 12.644], [4.854, 9.41, 4.094], [0.856, 11.232, 11.644], [1.011, 3.323, 3.423], [8.681, 4.255, 11.285], [3.808, 11.333, 3.308], [2.212, 10.996, 7.138], [2.43, 12.107, 5.083], [7.704, 12.402, 8.009], [6.768, 5.362, 8.148], [0.12, 10.399, 8.043], [0.703, 4.591, 1.356], [13.174, 11.831, 9.743], [3.605, 5.553, 0.108], [12.12, 3.068, 6.033], [11.531, 9.562, 3.465], [4.861, 11.5, 10.46], [11.851, 10.265, 6.553], [11.484, 4.313, 13.01], [10.95, 2.101, 12.591], [11.061, 9.199, 0.21], [6.274, 4.665, 0.354], [4.07, 11.848, 0.188], [3.306, 12.985, 7.83], [8.261, 9.49, 2.484], [5.491, 12.851, 8.67], [6.69, 11.182, 11.832], [1.875, 2.734, 7.654]]}}, "structure_relaxed_by_dft": {"cubic_cell_side_angstrom": 13.602, "positions_angstrom": {"Ge": [[6.471, 3.898, 3.679], [9.08, 10.977, 9.522], [5.58, 13.057, 2.925], [9.708, 9.652, 7.469], [0.439, 0.003, 5.11], [8.073, 11.104, 6.19], [13.506, 1.521, 7.045], [13.356, 12.604, 13.531], [3.955, 9.48, 7.647], [11.97, 12.403, 5.304], [4.274, 7.283, 6.65], [13.457, 0.555, 9.411], [9.156, 12.682, 0.276], [10.889, 7.518, 7.719], [11.426, 8.425, 10.236], [7.823, 11.967, 2.314], [5.782, 2.057, 6.557], [11.172, 10.96, 10.724], [3.024, 12.387, 11.742], [1.148, 8.785, 11.729], [8.145, 4.934, 5.357], [11.194, 11.445, 13.131], [12.901, 0.84, 11.894], [3.387, 1.294, 11.572], [6.775, 1.21, 4.342], [10.456, 5.897, 5.868], [3.645, 3.294, 6.269], [8.393, 12.929, 4.492], [2.281, 1.038, 9.371]], "S": [[12.17, 4.898, 1.395], [9.613, 8.932, 4.098], [10.482, 2.171, 4.694], [5.814, 10.49, 0.095], [12.794, 9.023, 5.212], [3.606, 0.223, 5.906], [1.294, 1.816, 12.741], [13.27, 4.343, 4.763], [11.161, 4.266, 7.415], [11.611, 11.695, 3.16], [7.579, 3.568, 7.213], [12.443, 8.584, 1.976], [5.008, 5.121, 9.289], [9.774, 5.547, 12.667], [7.772, 13.065, 12.107], [2.834, 4.916, 11.857], [2.725, 10.978, 1.558], [4.526, 3.828, 1.072], [7.931, 9.647, 11.0]], "Se": [[9.432, 0.504, 7.876], [8.44, 5.99, 9.717], [6.761, 6.942, 6.587], [8.992, 8.499, 0.588], [4.648, 9.367, 9.851], [13.034, 4.666, 11.345], [0.221, 8.365, 9.268], [3.435, 7.741, 4.5], [5.693, 1.601, 8.979], [12.424, 7.873, 12.517], [3.147, 3.796, 4.001], [9.918, 2.512, 10.566], [0.46, 1.112, 2.946], [1.989, 6.512, 1.404], [5.5, 6.769, 13.287], [1.481, 4.953, 8.389], [9.835, 1.32, 0.821], [7.952, 4.672, 1.905], [6.469, 8.276, 3.011], [5.605, 10.579, 6.08], [6.814, 3.368, 12.118], [4.736, 0.362, 0.908]], "Si": [[3.604, 5.235, 7.635], [10.156, 0.289, 5.683], [1.125, 3.963, 12.682], [4.894, 9.478, 4.112], [0.889, 11.265, 11.758], [0.976, 3.284, 3.417], [8.709, 4.296, 11.291], [3.801, 11.398, 3.35], [2.186, 11.05, 7.2], [2.399, 12.182, 5.141], [7.798, 12.451, 8.13], [6.842, 5.329, 8.257], [0.112, 10.434, 8.179], [0.704, 4.564, 1.344], [13.224, 11.859, 9.889], [3.643, 5.544, 0.134], [12.018, 3.035, 5.947], [11.575, 9.621, 3.585], [4.917, 11.593, 10.536], [11.935, 10.406, 6.648], [11.507, 4.331, 13.034], [10.959, 2.118, 12.605], [11.196, 9.222, 0.356], [6.331, 4.697, 0.314], [4.118, 11.895, 0.183], [3.337, 13.016, 7.909], [8.31, 9.579, 2.501], [5.553, 12.929, 8.749], [6.757, 11.206, 11.891], [1.85, 2.725, 7.733]]}}, "structure_as_vasp_had_left_it": {"cubic_cell_side_angstrom": 13.599, "positions_angstrom": {"Ge": [[6.493, 3.856, 3.642], [9.059, 10.961, 9.559], [5.568, 13.053, 2.933], [9.669, 9.592, 7.533], [0.43, 13.577, 5.127], [8.061, 11.069, 6.223], [13.512, 1.519, 7.043], [13.365, 12.633, 13.545], [3.945, 9.469, 7.645], [11.951, 12.368, 5.36], [4.306, 7.292, 6.611], [13.457, 0.561, 9.408], [9.152, 12.708, 0.297], [10.638, 7.336, 7.874], [11.378, 8.432, 10.354], [7.819, 11.967, 2.327], [5.787, 2.047, 6.546], [11.158, 10.986, 10.765], [3.017, 12.395, 11.739], [1.157, 8.794, 11.722], [8.228, 4.814, 5.279], [11.194, 11.474, 13.169], [12.896, 0.86, 11.887], [3.404, 1.306, 11.566], [6.778, 1.188, 4.343], [10.453, 5.893, 5.806], [3.652, 3.29, 6.237], [8.386, 12.899, 4.519], [2.285, 1.051, 9.37]], "S": [[12.18, 4.907, 1.377], [9.586, 8.918, 4.124], [10.478, 2.134, 4.7], [5.793, 10.508, 0.119], [12.747, 8.961, 5.271], [3.598, 0.208, 5.916], [1.302, 1.843, 12.725], [13.283, 4.315, 4.734], [11.17, 4.263, 7.371], [11.61, 11.664, 3.21], [7.615, 3.544, 7.198], [12.449, 8.584, 2.029], [5.057, 5.136, 9.22], [9.807, 5.607, 12.621], [7.757, 13.081, 12.128], [2.849, 4.943, 11.834], [2.699, 10.993, 1.565], [4.563, 3.833, 1.017], [7.925, 9.653, 11.068]], "Se": [[9.42, 0.481, 7.908], [8.459, 6.074, 9.629], [6.798, 6.907, 6.457], [9.016, 8.492, 0.615], [4.689, 9.37, 9.84], [13.05, 4.703, 11.322], [0.153, 8.348, 9.278], [3.4, 7.766, 4.485], [5.691, 1.604, 8.969], [12.459, 7.897, 12.59], [3.166, 3.707, 3.945], [9.948, 2.567, 10.519], [0.417, 1.069, 2.943], [2.006, 6.498, 1.409], [5.503, 6.807, 13.286], [1.514, 4.965, 8.372], [9.811, 1.373, 0.795], [7.977, 4.661, 1.867], [6.454, 8.276, 2.994], [5.594, 10.576, 6.068], [6.843, 3.465, 12.028], [4.716, 0.377, 0.924]], "Si": [[3.626, 5.248, 7.586], [10.145, 0.27, 5.716], [1.142, 3.986, 12.655], [4.88, 9.478, 4.095], [0.882, 11.275, 11.762], [0.974, 3.242, 3.384], [8.763, 4.368, 11.231], [3.785, 11.398, 3.352], [2.163, 11.038, 7.217], [2.395, 12.162, 5.156], [7.778, 12.431, 8.157], [6.874, 5.345, 8.155], [0.087, 10.419, 8.206], [0.714, 4.555, 1.323], [13.206, 11.865, 9.899], [3.658, 5.555, 0.117], [12.027, 3.016, 5.923], [11.557, 9.592, 3.637], [4.917, 11.594, 10.543], [11.9, 10.355, 6.692], [11.521, 4.364, 13.009], [10.954, 2.156, 12.58], [11.216, 9.244, 0.41], [6.356, 4.732, 0.278], [4.097, 11.908, 0.198], [3.324, 13.004, 7.917], [8.305, 9.575, 2.514], [5.54, 12.929, 8.755], [6.744, 11.222, 11.92], [1.863, 2.733, 7.718]]}}, "notes_on_the_results": {"why_null": "Values of youngs_modulus_gpa, bulk_modulus_gpa and shear_modulus_gpa that aren't known to be sound are left out."}, "run_times": ["melt and quench on a learned NEP in LAMMPS, and an anneal on PET-MAD-S 1.6, 6 runs (100 atoms): 1,184 to 1,233 s each on 4 vCPUs (AMD EPYC).", "r²SCAN+rVV10 relaxation in our DFT code, 6 runs (100 atoms): 53 to 90 s each on 8 vCPUs (AMD EPYC).", "r²SCAN optical spectrum and HSE06 levels in our DFT code, 6 runs (100 atoms): 76 to 136 s each on 16 vCPUs (AMD EPYC)."]}